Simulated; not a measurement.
{"step": "SiCl2CH3* → SiClCH3* + Cl*", "face": "C54-TiSi₂(131)", "about": "Part of a network of reactions for the thermal atomic layer deposition of TiSi2 on itself. The slab was cut from the crystal at rev-vdW-DF2's lattice (a = 4.805, b = 8.267, c = 8.541 Å), and is 7.5 Å thick, with its lowest 50% of atoms held and Si and Ti outermost. In rev-vdW-DF2 its surface energy is 10% above that of the lowest face that was tried, (111), at chemical potentials midway between those of the film's equilibria with its two neighbouring solids. In rev-vdW-DF2's tests of this slab with Cl, CO and an adatom, a finer k-mesh than the energies' moved an energy of adsorption by up to 0.01 eV (0.8%), a wider cell (where the site was the same) by 0.008 eV (0.5%), and more held layers by 0.01 eV (0.7%), where the percentages are of those energies' mean size. By rev-vdW-DF2's static energies this ending would take up more Si even at the film's Si-poor limit, so a lone fragment here binds to a face that would probably be partly covered. The film is taken to be this form of the crystal, though it may grow in another, or be amorphous.", "method": "Plane-wave PAW DFT in our DFT code. rev-vdW-DF2 made the structures and vibrations, from starts that learned potentials proposed, and r²SCAN+rVV10, optB88-vdW and RPBE are single points on those structures. optB88-vdW is close kin to rev-vdW-DF2, so their agreement shows little, and RPBE has no dispersion, so it binds large fragments too weakly. A star marks what is adsorbed. Each fragment is alone in its cell on a clean face, where a film that grows is crowded and rough. Energies are electronic, with no zero-point energy unless they say so. The slab is Ti24Si48, with its lowest 36 atoms held, in a cell of 1.11 nm² by 25 Å, with a dipole correction. Its k-mesh is 2×2 shifted for structures and 3×3 shifted for energies, which are extrapolated from a Gaussian smearing of 0.2 eV. Each energy had a search for lower electronic states. rev-vdW-DF2's also tested for a magnet, and the other methods have spin only where it found one. Wavenumbers are with the slab held still, so by the reduced mass the stretch of a bond to one of its atoms is too low, by up to about half where that atom is much the lighter. Reactants and products are each at their lowest found, and apart, from runs that aren't among those timed here. Atoms count as bonded within 1.22 times the sum of their covalent radii plus 0.1 Å, and hollows of different stacking aren't told apart.", "search": "The learned potential PET-MAD began 18 scans and 40 guesses with the bonds half made, and refined the lowest, which it also tried at 24 other places. Another learned potential climbed from 32 copies of the lowest tops. DFT tried 3 of the lowest paths, and a lower one may exist. Moves between sites and conformers are taken to be faster than the step. One calculator jumped between all these structures, which is the likely cause of any warning on its trajectory's energy.", "known_errors": ["Against 15 barriers of small molecules on Ru, Rh, Ir and NiAl, derived from measurements (three are those of functionals that match molecular beams, one of them RPBE), the mean absolute error was 0.41 eV (46% of the mean size) in rev-vdW-DF2, 0.50 (55%) in r²SCAN+rVV10, 0.35 (39%) in optB88-vdW and 0.16 (18%) in RPBE. On average rev-vdW-DF2 put the 7 from the gas 0.56 eV (77%) too low, the 5 splittings on the surface 0.29 eV (31%) too low and the 3 recombinations 0.28 eV (22%) too high. In rev-vdW-DF2, 29 differences between them of over 0.2 eV (0.87 on average) were 58% off, and 86% had the right sign. So rev-vdW-DF2 missed our pass mark (0.2 eV and 25%, with differences under 50% off and 85% right in sign). RPBE met it. Trends between faces are barely tested. No measured case had a halogen, a precursor or a large ligand, or was on Mo or a silicide.", "A random 162 steps were searched again on PET-MAD alone, about three times as hard and from another seed. In rev-vdW-DF2 its top was over 0.1 eV lower (about 14% of a typical barrier) in 24, and that much higher in 11. Only 10 of the lower ones were converged saddles that lead to the products, and those were at most 0.5 eV lower.", "As a test of the program alone, VASP made r²SCAN+rVV10 single points on the same structures for 1099 steps of smaller fragments without spin. Its barriers differed from our DFT code's by a mean 0.004 eV (0.6% of their mean size), and by at most 0.03."], "outcome": "The top is a saddle that was converged on DFT's forces, with a negative curvature along its mode. DFT relaxations from its two sides gave the structures before and after it. Those could stop at 0.05 eV/Å, so either may be a shelf and no true minimum.", "top_above_the_reactants_eV": {"rev-vdW-DF2": 0.05, "r²SCAN+rVV10": 0.09, "optB88-vdW": 0.04, "RPBE": 0.07, "range": "0.05 eV, of values near zero (0.05 eV without RPBE)"}, "reaction_energy_eV": {"rev-vdW-DF2": -0.37, "r²SCAN+rVV10": -0.41, "optB88-vdW": -0.41, "RPBE": -0.47, "range": "0.10 eV, 24% of their mean size (0.04 eV without RPBE)", "signs": "agree"}, "rates": {"about": "By transition-state theory, at kT/h over the highest in free energy of the top and the two sides, with no tunnelling, diffusion or count of equivalent paths. Where two fragments meet, a constant is per site, and is to be multiplied by both coverages. The adsorbate's atoms vibrate harmonically on a rigid slab, with imaginary modes and those under 50 cm⁻¹ raised to that, which understates the entropy of what is loosely bound.", "°C": [200, 300, 400], "forward": {"rev-vdW-DF2_zero_point_change_to_the_top_eV": -0.02, "rev-vdW-DF2_prefactor_over_the_top_at_300_°C_per_s": "6.6e+12", "log10_rate_constant_per_s": {"rev-vdW-DF2": [12.4, 12.5, 12.6], "r²SCAN+rVV10": [12.0, 12.2, 12.3], "optB88-vdW": [12.5, 12.6, 12.6], "RPBE": [12.2, 12.3, 12.4], "range": [0.5, 0.4, 0.3], "range_without_RPBE": [0.5, 0.4, 0.3]}}, "backward": {"rev-vdW-DF2_zero_point_change_to_the_top_eV": -0.01, "rev-vdW-DF2_prefactor_over_the_top_at_300_°C_per_s": "8.4e+11", "log10_rate_constant_per_s": {"rev-vdW-DF2": [7.5, 8.2, 8.8], "r²SCAN+rVV10": [6.7, 7.6, 8.2], "optB88-vdW": [7.2, 8.0, 8.6], "RPBE": [6.2, 7.2, 7.9], "range": [1.3, 1.0, 0.9], "range_without_RPBE": [0.8, 0.6, 0.6]}}}, "in_rev-vdW-DF2": {"apart": {"SiCl2CH3*": "Si to 1 Si and 2 Ti; Cl to 1 Ti (×2)", "SiClCH3*": "Si to 1 Si and 2 Ti; Cl to 1 Ti", "Cl*": "Cl to 1 Ti"}, "along_the_path": {"before": {"eV_against_the_top_on_the_structures_mesh": -0.05, "parting_Si5–Cl6_Å": 2.35, "bonded": "Si to 1 Si and 2 Ti; Cl to 1 Ti (×2)"}, "top": {"eV_against_the_top_on_the_structures_mesh": 0.0, "parting_Si5–Cl6_Å": 2.76, "bonded": "Si to 1 Si and 2 Ti; Cl to 1 Ti (×2)"}, "after": {"eV_against_the_top_on_the_structures_mesh": -0.44, "parting_Si5–Cl6_Å": 4.94, "bonded": "Si to 1 Si and 2 Ti; Cl to 1 Ti (×2)"}}, "at_the_top": {"bonds_to_the_slab_Å": {"Si5–Ti(s)": [2.47, 3.02], "Si5–Si(s)": [2.9], "Cl6–Ti(s)": [2.4], "Cl7–Ti(s)": [2.41]}, "own_bonds_Å": {"C1–H2": 1.1, "C1–H3": 1.1, "C1–H4": 1.1, "C1–Si5": 1.88, "Si5–Cl7": 2.37}, "bader_charge_e": -0.85, "bader_charges_e": {"C1": -0.72, "H2": 0.03, "H3": 0.04, "H4": 0.04, "Si5": 1.06, "Cl6": -0.64, "Cl7": -0.67}, "work_function_eV": {"clean": 4.38, "with_it": 4.45}, "d_band_centre_of_the_bonded_atoms_when_clean_eV": 1.04, "largest_move_of_a_slab_atom_Å": 0.17, "wavenumbers_cm-1": "109i 66 73 77 112 144 146 175 185 218 241 294 674 727 764 1212 1386 1390 2938 3019 3045", "structure_Å": "C1 0.00 0.00 3.46; H2 -0.10 -1.10 3.44; H3 -0.68 0.42 4.21; H4 1.04 0.26 3.71; Si5 -0.36 0.64 1.73; Cl6 -3.07 0.42 2.21; Cl7 -0.60 2.89 2.41; Ti(s) 0.40 0.20 -0.58; Ti(s) -0.49 3.12 0.02; Si(s) -1.63 -1.24 -0.09; Ti(s) -4.08 -0.06 0.08"}}, "run_times": ["a search for a fragment's poses with the learned potential PET-MAD (79 atoms): 484 s on 16 vCPUs (AMD EPYC).", "a search for a step's saddles with the learned potential PET-MAD (79 atoms): 846 s on 16 vCPUs (AMD EPYC).", "rev-vdW-DF2 search for a saddle and its ends in our DFT code, with the learned potential PET-MAD choosing the steps (79 atoms): 810 s on 16 vCPUs (Intel Xeon).", "rev-vdW-DF2 relaxation of a slab in our DFT code (72 atoms): 31 s on 16 vCPUs (AMD EPYC).", "rev-vdW-DF2 single point on a slab in our DFT code, with a search for lower electronic states, 3 runs (72 to 79 atoms): 14 to 372 s each on 16 vCPUs (AMD EPYC, Intel Xeon).", "r²SCAN+rVV10 single point on a slab in our DFT code, with a search for lower electronic states, 2 runs (72 to 79 atoms): 104 to 131 s each on 16 vCPUs (AMD EPYC).", "optB88-vdW single point on a slab in our DFT code, with a search for lower electronic states, 2 runs (72 to 79 atoms): 31 to 39 s each on 16 vCPUs (AMD EPYC).", "RPBE single point on a slab in our DFT code, with a search for lower electronic states, 2 runs (72 to 79 atoms): 40 to 48 s each on 16 vCPUs (Intel Xeon).", "searches for saddles and their ends with a learned potential, and not DFT (79 atoms): 13 s on one shared H100.", "rev-vdW-DF2 force constants of an adsorbate by finite differences in our DFT code, 2 runs (79 atoms): 229 to 449 s each on 16 vCPUs (AMD EPYC, Intel Xeon)."]}